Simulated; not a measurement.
{"title": "H₂O(g) + C₂H₅* → OH* + C₂H₆(g), at a surface Al atom on AlN(11-20)", "sort": "exchange with a surface group", "process": "epitaxy on AlN from the vapour, or its doping, pretreatment or contamination", "equation": "H₂O(g) + C₂H₅* → OH* + C₂H₆(g)", "surface": "AlN(11-20): the unreconstructed a-plane. It is clean but for the reacting site. The site is two bonded surface atoms (Al and N), of which the first bears C₂H₅ and the second H. The step takes place at the first of those two atoms. In the equation, * marks a group on the surface.", "molecules": ["water"], "series": [{"series": "exchange with a surface group, as the reaction changes (crystal: AlN; face: (11-20); cover of the other sites: none; other atom's group: H; at a surface Al atom)", "what_changes": "the reaction", "here": "H₂O(g) + C₂H₅* → OH* + C₂H₆(g)"}, {"series": "exchange with a surface group, as the crystal changes (reaction: H₂O(g) + C₂H₅* → OH* + C₂H₆(g); face: (11-20); cover of the other sites: none; other atom's group: H)", "what_changes": "the crystal", "here": "AlN, at a surface Al atom"}, {"series": "exchange with a surface group, as the face changes (reaction: H₂O(g) + C₂H₅* → OH* + C₂H₆(g); crystal: AlN; cover of the other sites: none; other atom's group: H; at a surface Al atom)", "what_changes": "the face", "here": "(11-20)"}], "method": {"slab": "The slab has 5 atomic layers, and was built at the bulk's r²SCAN+rVV10 lattice constants. Its lowest layer is held, as is the underside's ending of H. The top's reconstruction and cover were chosen, and weren't tested against others. For this record DFT relaxed all but the 32 held atoms of the slab's 104 (Al₄₀C₂H₂₂N₄₀), in a periodic cell of 10.75 by 9.95 Å at 90° (1.07 nm²) that is 25 Å high. Any DFT that went into making the slab beforehand, as for its lattice constants, was done in our DFT code, another plane-wave PAW code.", "dft": "Plane-wave PAW DFT in VASP 6.6.1, with a cutoff of 500 eV, a 2×2 mesh of k-points shifted from Γ by 0.5 and 0.5 of a step, Gaussian smearing of 0.02 eV and a dipole correction. Each gas is one molecule in a box, at the same cutoff. The PAW datasets are VASP's Al, C_GW_new, H_GW, N_GW_new and O_GW_new, whose projectors are applied in real space on slabs. Structures were converged on r²SCAN+rVV10's own forces, to 0.03 eV/Å unless a doubt says otherwise, by our optimiser, in which a learned potential only chooses the next point. Each energy is then a single point from a fresh start, with its total moment held at a whole number. Where a closed shell on a slab had orbitals that polarise easily, or a narrow gap, a start with opposed moments was tried too, and a triplet if that won, if the gap was narrow or, in r²SCAN+rVV10, if one atom had filled and empty levels close together. A molecule with a small gap was tried at other total moments. Other methods began from r²SCAN+rVV10's moments, and on a slab kept an open shell's total. The lowest state is given, and that search can miss a lower one. The values in HSE06-D3(BJ), rev-vdW-DF2 and RPBE are such single points on r²SCAN+rVV10's structures, and not those methods' own minima or saddles. RPBE has no dispersion term, so can put a state that dispersion binds, as it does a large adsorbed molecule, far too high. Short launches in RPBE start each run, seed its spins, and print the charges of r²SCAN+rVV10's orbitals, which they then hold still. Their energies and forces, of which VASP can warn, aren't used.", "search": "Paths were searched with the potential PET-MAD (PET-MAD-S 1.6, learned from r²SCAN without spin), with D3(BJ) added. From 1 choice of reacting atoms it relaxed 240 poses with the bonds half made, tried to climb from 4 of them to saddles, and drove the bonds from 78 other starts, and found 0 paths. A path, or another reaction altogether, may exist.", "zero_point_terms": "They are harmonic, from the vibrations of 15 atoms at and around the reacting bonds, with all the others held. Each is for r²SCAN+rVV10's own states, and needn't suit a method whose value is between others. DFT's are from central differences of 0.03 Å, which soften the turning of an X–H, so that a free H₂'s or HF's reads up to about 200i cm⁻¹. "}, "known_errors": ["This sort of step hasn't been checked against measurements. Where 17 of our saddles' energies from the gas were set against experiments, mostly for small molecules on silicon and metals, r²SCAN+rVV10 was off by 0.38 eV on average (70% of their mean size), and too low in 16. On the same structures the error was 0.30 eV (55%) in rev-vdW-DF2, 0.28 eV (51%) in RPBE. These checks, and any counts of repeated searches, are from calculations in our DFT code, another code. On our DFT code's structures for 81 cases, VASP's barriers and energies differed from that code's by a mean 0.016 eV in r²SCAN+rVV10 (1.4% of their mean size), by 0.009 eV or less in HSE06-D3(BJ) and RPBE (under 1%), and by 0.031 eV in rev-vdW-DF2 (3%). In the 38 quickest of 64 cases that were repeated whole, r²SCAN+rVV10's values differed by a median 0.013 eV (1%). But three of those searches ended with another path or site, and had values up to fourfold, or 1.5 eV, apart.", "In 94 random steps of this kind, a second search with two to four times the tries found a path more than 0.1 eV lower, or one with no barrier, in 6, where barriers averaged 1.0 eV. Six slower ones hadn't ended, and neither search can find a mechanism that wasn't among its routes.", "In our DFT code, a finer k-mesh moved barriers and reaction energies by under 0.01 eV on average (under 1%), and by 0.17 eV at most.", "Energies are electronic ones, extrapolated to no smearing, with no zero-point, thermal or entropy terms and no spin–orbit coupling. They hold for this slab and coverage, and the slab's size wasn't varied for this case."], "reacting_bonds": {"where_the_product's_search_began": "the molecule's H atom bonds to the surface group's C atom, and the rest of the molecule stays on the surface", "bonds_to_form": ["H106–C98"], "bonds_to_break": ["O105–H106", "Al10–C98"], "pairs_that_the_search_drew_together": ["O105–Al10"]}, "outcome": "No path for this step was found, so the barrier is unknown. One search ended thus: “The search with the potential found no path.” The product is the lowest that a separate search with the potential found, relaxed by DFT.", "values": [{"quantity": "barrier", "definition": "No path was found.", "eV": null}, {"quantity": "reaction energy", "definition": "The energy of the products apart less that of the reactants apart. It's negative where the step releases energy.", "eV": {"r²SCAN+rVV10": -1.65, "HSE06-D3(BJ)": -1.45, "rev-vdW-DF2": -1.57, "RPBE": -1.7}, "agreement": "The slab's 3 methods with dispersion agree on the sign, and span 0.20 eV, or 12% of r²SCAN+rVV10's value. RPBE, without dispersion, has the same sign as r²SCAN+rVV10.", "zero_point_term_to_add_eV": {"r²SCAN+rVV10": 0.1}}], "notes": ["HSE06-D3(BJ)'s exact exchange is on VASP's coarser grid (PRECFOCK = Fast). "], "states": {"about": "All of these are r²SCAN+rVV10's, unless a key names another method. An atom's number is its place in the cell, and a bonded neighbour is any atom within about 1.3 times the sum of the covalent radii, which at a saddle can be a mere contact. Stiff vibrations are the harmonic ones above 1300 cm⁻¹, of the atoms around the reacting bonds alone. A slab's gap and edges are those of the whole thin slab at its k-points, surface states and underside included, so they aren't the material's own. Those points omit Γ, so they can overstate even the slab's gap, and serve only to compare states. Where a molecule has no bound empty level, its LUMO is a state of its box. The dipole is the whole cell's, and is positive where its positive end is on top. Bader's charges are from VASP's smooth valence density, in basins that critic2 found, and in tests lay up to 0.23 e from those of our DFT code (about 6% of Si's, and 10% of H's). ", "in_order": [{"state": "the surface before the step", "is": "a minimum", "lengths_Å": {"Al10–C98": 1.98}, "bonded_neighbours_Å": {"Al10": "N12 1.83, N24 1.94, N7 2.00, C98 1.98", "C98": "H104 1.10, H103 1.10, C99 1.53, Al10 1.98"}, "bader_charges_e": {"Al10": 2.37, "C98": -0.54}, "gap_eV": {"r²SCAN+rVV10": 3.28, "HSE06-D3(BJ)": 4.04}, "band_edges_from_the_vacuum_eV": {"r²SCAN+rVV10": {"highest_filled": -5.6, "lowest_empty": -2.32}, "HSE06-D3(BJ)": {"highest_filled": -6.12, "lowest_empty": -2.08}}, "dipole_e_Å": 0.69}, {"state": "the arriving gas", "is": "a molecule of H₂O", "lengths_Å": {"O105–H106": 0.96}, "stiff_vibrations_per_cm": [1631, 3777, 3881], "bonded_neighbours_Å": {"O105": "H107 0.96, H106 0.96", "H106": "O105 0.96"}, "bader_charges_e": {"O105": -1.24, "H106": 0.61}, "homo_lumo_gap_eV": {"r²SCAN+rVV10": 7.2, "HSE06-D3(BJ)": 7.96}}, {"state": "the surface after the step", "is": "a minimum", "lengths_Å": {"O105–Al10": 3.36}, "stiff_vibrations_per_cm": [3162, 3722], "bonded_neighbours_Å": {"Al10": "N12 1.76, N24 1.83, N7 1.87", "O105": "H107 0.97, Al13 1.76"}, "bader_charges_e": {"Al10": 2.33, "O105": -1.49}, "gap_eV": {"r²SCAN+rVV10": 3.56, "HSE06-D3(BJ)": 4.31}, "band_edges_from_the_vacuum_eV": {"r²SCAN+rVV10": {"highest_filled": -5.98, "lowest_empty": -2.42}, "HSE06-D3(BJ)": {"highest_filled": -6.47, "lowest_empty": -2.16}}, "dipole_e_Å": 0.63, "other_bonds_since_the_reactants": "Al13–O105 formed"}, {"state": "the leaving gas", "is": "a molecule of C₂H₆", "lengths_Å": {"H106–C98": 1.09}, "bonded_neighbours_Å": {"C98": "H103 1.09, H104 1.09, H106 1.09, C99 1.52", "H106": "C98 1.09"}, "bader_charges_e": {"C98": 0.2, "H106": -0.08}, "homo_lumo_gap_eV": {"r²SCAN+rVV10": 8.34, "HSE06-D3(BJ)": 8.76}}]}, "structures": {"about": "Positions in Å of the reacting groups and the atoms that hold them, with the vacuum along +z. The slab is periodic in its plane, so two bonded atoms may be printed a cell apart. The minima and saddles are r²SCAN+rVV10's.", "the surface before the step": "N7 4.48 4.34 13.50; Al10 6.36 5.04 13.65; N12 6.23 6.86 13.45; Al13 4.64 7.60 13.28; N24 7.14 4.39 12.00; C98 7.09 4.51 15.41; C99 7.95 5.58 16.07; H100 8.28 5.31 17.08; H101 8.86 5.76 15.48; H102 7.42 6.54 16.15; H103 6.25 4.26 16.07; H104 7.66 3.57 15.33", "the surface after the step": "N7 4.49 4.32 13.50; Al10 6.17 5.12 13.31; N12 6.23 6.87 13.47; Al13 4.49 7.51 13.60; N24 7.15 4.37 11.95; O105 3.63 6.66 14.88; H107 2.68 6.84 14.89"}, "run_times": ["relaxations with the learned potential PET-MAD and D3(BJ) (104 atoms): 82 s on 8 vCPUs (AMD EPYC).", "search for the step's paths with the learned potential PET-MAD and D3(BJ), 2 runs (107 atoms): 2,379 to 5,521 s each on 16 vCPUs (AMD EPYC).", "search for the lowest product with the learned potential PET-MAD and D3(BJ) (107 atoms): 278 s on 16 vCPUs (Intel Xeon).", "r²SCAN+rVV10 relaxation in VASP, with the learned potential PET-MAD choosing the steps, 2 runs (99 to 104 atoms): 342 to 398 s each on 32 vCPUs (AMD EPYC, Intel Xeon).", "r²SCAN+rVV10 single point in VASP, after a rough start in RPBE, 2 runs (99 to 104 atoms): 218 to 886 s each on 32 vCPUs (AMD EPYC).", "r²SCAN+rVV10 relaxation of a molecule in VASP, with the learned potential PET-MAD choosing the steps, 2 runs (3 to 8 atoms): 112 to 133 s each on 8 vCPUs (AMD EPYC, Intel Xeon).", "r²SCAN+rVV10 single point of a molecule in VASP, after a rough start in RPBE, 2 runs (3 to 8 atoms): 112 to 155 s each on 8 vCPUs (AMD EPYC).", "rev-vdW-DF2 single point of a molecule in VASP, after a rough start in RPBE, 2 runs (3 to 8 atoms): 42 to 44 s each on 8 vCPUs (AMD EPYC, Intel Xeon).", "RPBE single point of a molecule in VASP, after a rough start in RPBE, 2 runs (3 to 8 atoms): 24 to 29 s each on 8 vCPUs (AMD EPYC, Intel Xeon).", "HSE06-D3(BJ) single point of a molecule in VASP, after a rough start in RPBE, 2 runs (3 to 8 atoms): 32 to 37 s each on 8 vCPUs (AMD EPYC, Intel Xeon).", "rev-vdW-DF2 single point in VASP, after a rough start in RPBE, 2 runs (99 to 104 atoms): 247 to 275 s each on 16 vCPUs (AMD EPYC).", "RPBE single point in VASP, after a rough start in RPBE, 2 runs (99 to 104 atoms): 183 to 214 s each on 16 vCPUs (AMD EPYC, Intel Xeon).", "HSE06-D3(BJ) single point in VASP, after a rough start in RPBE, 2 runs (99 to 104 atoms): 766 to 1,445 s each on 32 vCPUs (AMD EPYC, Intel Xeon).", "r²SCAN+rVV10 force constants by finite differences in VASP, 2 runs (99 to 104 atoms): 3,938 to 4,452 s each on 32 vCPUs (AMD EPYC, Intel Xeon).", "r²SCAN+rVV10 force constants by finite differences in VASP, 2 runs (3 to 8 atoms): 594 to 1,286 s each on 8 vCPUs (AMD EPYC, Intel Xeon)."]}